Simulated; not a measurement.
{"formula": "La2Pd4AgGe3", "space_group": "P-4m2", "property": "optical response and colour of a metal", "method": {"name": "r²SCAN", "program": "dft", "known_error": "In our tests on 21 metals, its reflectance near 633 nm missed the measured one by 4 percentage points in the median, but by 19 to 28 in copper, TiN and AuAl₂, and in an earlier test by 38 in VN."}, "notes": ["The spectrum is that of independent particles, without local fields or spin–orbit coupling. The free electrons' damping isn't calculated, but taken as 0.1 eV. The transitions between bands are smeared by 0.1 eV, and their lifetimes, which would smooth peaks and dips, are left out.", "A reflectance is a flat surface's at normal incidence, and the colour is that of its mirror reflection in daylight. They and ε are means over polarisations. The film is free-standing and has that mean ε, and the sunlight is AM1.5G. The sphere is far smaller than the wavelength, and a value for a range is a mean over photon energy.", "r²SCAN misplaces the f levels of La, so the transitions from or to them are unreliable.", "The lowest plasmon is taken as the first energy at which ε₁ rises through zero with an ε₂ under 2, or under 5 if that zero is sharp. The strongest peak of energy loss can lie far higher. Over 8 eV ε₁ often grazes zero, so the plasmon can be many eV wide, and another zero could have counted. Its energy hasn't been tested against measurement."], "values": {"unscreened_plasma_energy_of_free_electrons_eV": 4.26, "least_unscreened_plasma_energy_over_polarisations_eV": 3.51, "polarisation_of_plasmon_and_onset": "across c", "lowest_plasmon_eV": 12.62, "interband_onset_eV": null, "reflectance_percent": {"450 nm": 42, "550 nm": 47, "633 nm": 50, "650 nm": 51}, "permittivity_at_633_nm": {"ε1": -1.5, "ε2": 13}, "interband_ε2": {"0.5 eV": 76, "0.75 eV": 45, "1 eV": 23, "1.25 eV": 19, "1.5 eV": 15, "2 eV": 12, "3 eV": 8.9, "5 eV": 6.7}, "plasmonic_quality_−ε1/ε2_at_633_nm": 0.12, "colour_CIELAB": {"L*": 74, "a*": 0, "b*": 6, "C*": 6}, "sunlight_absorbed_by_an_opaque_piece_percent": 42, "daylight_through_a_10_nm_film_percent": 36, "width_of_hyperbolic_range_eV": 0.0, "absorption_of_a_small_sphere_in_water_um2_per_um3": {"400 to 700 nm": 23, "700 to 1350 nm": 7.4}, "mean_interband_ε2_from_800_to_2500_nm": 31}, "structure": {"cell": {"a": 4.393, "c": 10.277}, "sites": [["La", "2g", 0, 0.5, 0.252], ["Pd", "1a", 0, 0, 0], ["Pd", "1b", 0.5, 0.5, 0], ["Pd", "2g", 0, 0.5, 0.6395], ["Ag", "1c", 0.5, 0.5, 0.5], ["Ge", "1d", 0, 0, 0.5], ["Ge", "2g", 0, 0.5, 0.8766]], "relaxed_in": "r²SCAN", "starting_structure": "a calculated one from the Alexandria database"}, "ground_state": {"method": "r²SCAN", "program": "dft", "energy_above_hull_meV_per_atom": 33, "magnetic_order": "none"}, "notes_on_the_results": {"notes": ["The free electrons' plasma energy is 4.26 eV (4.6 across c and 3.5 along c). The plasmon is given for light polarised across c, where the crystal conducts best. That polarisation's ε₁ first rises through zero at 1.92 eV, but with an ε₂ of 14 that is too damped to count as a plasmon. The lowest zero that is sharp, or has little loss, is the plasmon at 12.62 eV.", "For light polarised across c, the ε₂ of the transitions between bands is already over 1 at 0.3 eV, the lowest energy that is looked at, so no onset is given. A clear window, in which it stays under 1 just above the plasmon, is looked for only where the plasmon lies under 5 eV.", "At 633 nm, depending on the polarisation, it reflects 49% across c and 53% along c, a contrast of 4 points.", "The absorption of a small sphere of it in water has no strong, clear peak between 0.5 and 5 eV, but rises to 61 μm² per μm³ by 5 eV. The sphere's plasmon needs ε₁ near −3.5 and a small ε₂.", "From 4.83 eV to 6.58 eV, ε₁ is negative for one polarisation and positive for another, and that is the widest of several such stretches. But to count as hyperbolic it has to be larger in size than ε₂ in both, and no such range is 0.05 eV wide. Within that stretch it comes nearest at 5.17 eV, where ε is 0.70 + 6.4i across c and −0.85 + 7.6i along c."]}, "run_times": {"this_property": ["r²SCAN single point with independent-particle optics (10 atoms, 294 k-points, 147-point k-mesh for the optics, 183 bands, k·p interpolation between the k-points): 1.8 min on 4 vCPUs (AMD EPYC)."]}}